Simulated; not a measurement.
{"formula": "Sc2Pt4GaAl", "space_group": "P-3m1", "property": "surface energy and work function", "of": {"face": "(0 0 0 1)", "terminations": ["Pt, with Ga at 0.79 Å beneath it as cut", "Sc, with Pt at 1.41 Å and Al at 2.19 Å beneath it as cut"]}, "method": {"name": "r²SCAN on a slab", "program": "dft", "known_error": "In our r²SCAN tests, work functions were 0.2 eV too low on average and up to 0.7 (37 faces of 16 crystals), and five elements' mean surface energies within 21% of measurement; compounds' are untested."}, "notes": ["The surface stress is rough: in our test on one face of a metal, it went from 0.8 to 1.9 N/m with the mesh and the thickness.", "The cut breaks 25.6 Sc–Pt (2.81 to 2.96 Å), 19.2 Sc–Ga (3.27 Å) and 6.4 Pt–Pt (2.80 Å) bonds per nm², for the two new faces together.", "The slab's two sides differ, so its energy and stress are their means, and any pair of numbers is in the order of the terminations.", "The slab is bare and stoichiometric. A learned potential (PET-OMat) chose its cut and starting positions, from which r²SCAN relaxed it, with its middle held. A reconstruction may have been missed, and no other thickness was tried.", "The values leave out spin–orbit coupling."], "values": {"mean_surface_energy_J_per_m2": 1.61, "work_function_eV": [4.72, 2.39], "mean_tensile_surface_stress_averaged_over_directions_N_per_m": 0.2, "outer_atoms_move_out_from_slab_middle_A": [{"Pt": -0.23}, {"Sc": -0.23}]}, "structure": {"cell": {"a": 4.247, "c": 8.71}, "sites": [["Sc", "2d", "1/3", "2/3", 0.2489], ["Pt", "2d", "1/3", "2/3", 0.5886], ["Pt", "2d", "1/3", "2/3", 0.9096], ["Ga", "1a", 0, 0, 0], ["Al", "1b", 0, 0, 0.5]], "relaxed_in": "r²SCAN", "starting_structure": "a calculated one from the Open Quantum Materials Database", "slab": {"atoms": 16, "thickness_A": 17.4, "surface_cell": {"a": 4.25, "b": 4.25, "gamma": 120.0}}}, "ground_state": {"method": "r²SCAN", "program": "dft", "energy_above_hull_meV_per_atom": 15, "magnetic_order": "none"}, "notes_on_the_results": {"notes": ["Another cut of this face gives 1.58 J/m², as the mean of its two sides."]}, "run_times": {"this_property": ["The learned potential PET-OMat, first guess at the structure, which DFT may not use (8 atoms): 6 s on 4 vCPUs (Intel Xeon).", "The learned potential PET-OMat, screening and relaxations of candidate slabs, 4 runs (at most 112 atoms): from 23 s (1 face) to 3.9 min (12 faces) on 16 vCPUs, summing to 6.2 min.", "r²SCAN relaxation in a fixed cell, 7 runs (cell with vacuum): from 23 s (16 atoms, 81 k-points, 4 steps) to 3.4 min (48 atoms, 25 k-points, 5 steps) on 16 vCPUs, summing to 12 min.", "r²SCAN single point, 13 runs: from 10 s (16 atoms, 169 k-points, cell with vacuum) to 3.2 min (48 atoms, 52 k-points, cell with vacuum) on 16 vCPUs, summing to 16 min.", "r²SCAN single point (8 atoms, 1,352 k-points): 31 s on 4 vCPUs (Intel Xeon).", "Together these used 9.3 vCPU-hours.", "These runs were for 7 cuts of its faces together."]}}